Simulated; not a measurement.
{"formula": "ZnGa2O4", "space_group": "Fd-3m", "property": "the optical frequencies, with the atoms that move in each", "method": {"name": "lattice dynamics at Γ, starting from the crystal as relaxed in r²SCAN+D3", "program": "our DFT code", "run_in": "r²SCAN+D3", "as_run": ["Our DFT code calculated the vibrations at Γ by perturbation theory in r²SCAN+D3, for the relaxed crystal."], "in_general": "The harmonic frequencies at the zone centre of the primitive cell are calculated in the ground state's own method and magnetic order, for a metal or an insulator. They leave out the longitudinal shift, anharmonicity and the rest of the zone, so they can't show that a crystal is stable. Against 15 or more crystals' measurements, r²SCAN's and HSE06's highest frequency was typically 2 or 3% off, more if soft. Our DFT code gives the force constants, or VASP the forces on displaced atoms, from which our own scripts take them. The scripts impose the crystal's symmetry and the acoustic sum rule, and find the modes."}, "notes": ["Our DFT code calculated the vibrations at Γ by perturbation theory in r²SCAN+D3, for the relaxed crystal."], "values": {"lowest_optical_vibration_at_Γ_in_cm⁻¹": 134, "highest_vibration_at_Γ_without_the_longitudinal_shift_in_cm⁻¹": 717}, "structure": {"origin_choice": 2, "cell": {"a": 8.305}, "sites": [["Zn", "8a", 0.125, 0.125, 0.125], ["Ga", "16d", 0.5, 0.5, 0.5], ["O", "32e", 0.2615, 0.2615, 0.2615]], "relaxed_in": "r²SCAN+D3", "starting_structure": "a calculated one from the Materials Project"}, "notes_on_the_results": {"notes": ["Optical vibrations at Γ in cm⁻¹, each with the element that has the largest share of its kinetic energy: 134 (×3, 93% Ga), 175 (×3, 54% Zn), 185 (×3, 94% Zn), 221 (×2, 99% Ga), 334 (×3, 100% O), 334 (×3, 71% Ga), 370 (×2, 100% O), 399 (×3, 67% O), 408 (99% Ga), 426 (×3, 93% O), 470 (×3, 95% O), 557 (×2, 99% O), 566 (×3, 91% O), 611 (×3, 99% O), 703 (99% O), 717 (100% O). In a polar crystal these are the transverse frequencies.", "Each element's frequency in cm⁻¹, if one of its atoms moved in every primitive cell, all in step, with the other atoms held, as a root mean square over sites and directions: Zn 213, Ga 267 and O 488. The root mean square of all the frequencies at Γ, with the three acoustic ones as zero, is 404 cm⁻¹."]}, "run_times": {"this_calculation": ["Our DFT code, r²SCAN+D3 DFPT Γ-point phonons with their ground state (14 atoms, 4×4×4 k-mesh): 59 s on 16 vCPUs (Intel Xeon)."]}}